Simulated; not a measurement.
{"formula": "Mg8Zn3Ga2", "space_group": "Cmmm", "property": "optical response and colour of a metal", "method": {"name": "r²SCAN", "program": "dft", "known_error": "In our tests on 21 metals, its reflectance near 633 nm missed the measured one by 4 percentage points in the median, but by 19 to 28 in copper, TiN and AuAl₂, and in an earlier test by 38 in VN."}, "notes": ["The spectrum is that of independent particles, without local fields or spin–orbit coupling. The free electrons' damping isn't calculated, but taken as 0.1 eV. The transitions between bands are smeared by 0.1 eV, and their lifetimes, which would smooth peaks and dips, are left out.", "A reflectance is a flat surface's at normal incidence, and the colour is that of its mirror reflection in daylight. They and ε are means over polarisations. The film is free-standing and has that mean ε, and the sunlight is AM1.5G. The sphere is far smaller than the wavelength, and a value for a range is a mean over photon energy.", "The lowest plasmon is taken as the first energy at which ε₁ rises through zero with an ε₂ under 2, or under 5 if that zero is sharp. The strongest peak of energy loss can lie far higher. Over 8 eV ε₁ often grazes zero, so the plasmon can be many eV wide, and another zero could have counted. Its energy hasn't been tested against measurement."], "structure": {"cell": {"a": 9.034, "b": 13.281, "c": 4.482}, "sites": [["Mg", "4i", 0, 0.1192, 0], ["Mg", "4i", 0, 0.3597, 0], ["Mg", "8q", 0.2485, 0.3694, 0.5], ["Zn", "2c", 0.5, 0, 0.5], ["Zn", "4g", 0.2674, 0, 0], ["Ga", "4j", 0, 0.242, 0.5]], "relaxed_in": "r²SCAN", "starting_structure": "a calculated one from the Alexandria database"}, "values": {"unscreened_plasma_energy_of_free_electrons_eV": 5.17, "least_unscreened_plasma_energy_over_polarisations_eV": 4.96, "polarisation_of_plasmon_and_onset": "none, as they are those of the mean ε", "lowest_plasmon_eV": 11.75, "interband_onset_eV": null, "reflectance_percent": {"450 nm": 70, "550 nm": 69, "633 nm": 65, "650 nm": 64}, "permittivity_at_633_nm": {"ε1": -7.5, "ε2": 28}, "interband_ε2": {"0.5 eV": 95, "0.75 eV": 51, "1 eV": 29, "1.25 eV": 24, "1.5 eV": 23, "2 eV": 28, "3 eV": 12, "5 eV": 2.1}, "plasmonic_quality_−ε1/ε2_at_633_nm": 0.26, "colour_CIELAB": {"L*": 86, "a*": -2, "b*": -2, "C*": 3}, "sunlight_absorbed_by_an_opaque_piece_percent": 30, "daylight_through_a_10_nm_film_percent": 15, "width_of_hyperbolic_range_eV": 0.0, "absorption_of_a_small_sphere_in_water_um2_per_um3": {"400 to 700 nm": 11, "700 to 1350 nm": 4.8}, "mean_interband_ε2_from_800_to_2500_nm": 38}, "ground_state": {"method": "r²SCAN", "program": "dft", "energy_above_hull_meV_per_atom": 78, "magnetic_order": "none"}, "notes_on_the_results": {"notes": ["The free electrons' plasma energy is 5.17 eV (5.0 along a, 5.0 along b and 5.5 along c). With the transitions between bands, the lowest plasmon lies at 11.75 eV, where the mean ε₁ rises through zero and ε₂, with the free electrons' part, is 0.20.", "The mean ε₂ of the transitions between bands is already over 1 at 0.3 eV, the lowest energy that is looked at, so no onset is given. A clear window, in which it stays under 1 just above the plasmon, is looked for only where the plasmon lies under 5 eV.", "At 633 nm, depending on the polarisation, it reflects 62% along a, 68% along b and 64% along c, a contrast of 6 points.", "The absorption of a small sphere of it in water has no strong, clear peak between 0.5 and 5 eV, but rises to 149 μm² per μm³ by 5 eV. The sphere's plasmon needs ε₁ near −3.5 and a small ε₂."]}, "run_times": {"this_property": ["r²SCAN single point with independent-particle optics (13 atoms, 240 k-points, 120-point k-mesh for the optics, 150 bands, k·p interpolation between the k-points): 1.8 min on 4 vCPUs (AMD EPYC)."]}}